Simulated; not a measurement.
{"film": "amorphous GeSe₂", "guest": "Mn", "charge": "0", "method": "Plane-wave PAW DFT in our DFT code, at Γ, in fixed periodic cells with one added atom of the guest. Many starts were proposed by a learned potential, and r²SCAN found every structure here, with a cutoff of 330 eV, coarse grids and a held total spin. Energies are single points at those structures, with a free spin and the program's search for lower electronic states, in r²SCAN, r²SCAN+rVV10 and PBEsol at 570 eV, and in HSE06 and DD-PBE0 at 510 eV. (The cutoffs are smooth, and the program's warnings quote their upper ends, 10% higher.) Another method may prefer another site, spin or path than r²SCAN's. DD-PBE0 is PBE0 with 1/ε∞ of exact exchange, here 0.18. A full shell with a wide gap was tested for a magnetic state only in r²SCAN. There is no spin–orbit coupling, and no thermal or zero-point term. A cell's highest filled and lowest empty Kohn–Sham levels are given where they lie at the guest, shifted for its images, which can put them outside the gap.", "cells": "The film is modelled by 6 periodic cells, with no surface, which were chosen from 10 for a low energy and a wide gap. First a learned NEP potential quenched them from the melt at a median rate of about 0.5 K/ps under 0.3 GPa, and the learned PET-MAD-S 1.6 annealed those. r²SCAN, in an earlier build of our DFT code, then aged each by keeping whichever of over 100 local disturbances lowered it, and r²SCAN+rVV10 relaxed it to zero stress. This record uses 3 of them. ", "check_against_measurements": "This film and charge haven't been checked. In the method's main check, which it missed, singly charged ions' barriers in SiO₂ and As₂Se₃ were about a quarter too low. Six looser comparisons were from 56% too low to 31% too high, and four disputed or doubtful measurements were missed by factors of 2 to 9.", "known_errors": "Cells' barriers scatter by a median 21% of their mean. A missed chain leaves a barrier too high, and a missed site too low. Searched twice as hard from another seed, 11 barriers under 2.8 eV moved by a mean of 7% (37% at worst). Higher ones are usually too high: 11 moved by a mean of 12% (39% at worst), mostly downwards. The RPA, at r²SCAN's structures, differed from 113 full shells' barriers by a mean of 4%, and VASP's r²SCAN from 14 barriers by 1%. In cells four times as large, 9 barriers at charge +1 moved by a mean of 1.4%, and 3 other saddles weren't found again. Real films have rarer and deeper traps, and other defects, than a few small cells do.", "film_alone": {"atoms_in_a_cell": {"Ge": 34, "Se": 68}, "density_g_per_cm3": 4.15, "r²SCAN_permittivity_at_Γ_as_a_median_of_three_cells": {"static": 7.86, "optical": 5.7}, "flaws_summed_over_these_cells": {"Ge with 2 bonds": 5, "Ge with 3 bonds": 3, "Se with 3 bonds": 4, "Se with 1 bonds": 1}}, "definitions": "A cell's barrier is the highest top on the lowest chain of hops found that takes the guest from its lowest site to a site at least 10 Å away, and counts from the lowest site. The search, in r²SCAN, pulled the guest from the low sites in many directions, ran elastic bands between some of them, converged the saddles that mattered, and relaxed to both sides of each. The other methods were run only at the first site and r²SCAN's one or two highest tops, so they can miss their own highest. It's that atom's own barrier, with no field and no other defect. The charge is the whole cell's, and the barrier has no correction for its images. The film's strain energy is that of its atoms as they stand, with the guest taken away, over the untouched film. Its lasting change compares the last site with the first, each emptied and relaxed. Two of the film's atoms count as bonded up to 0.33 Å over their covalent radii's sum, unless both are Si, Ge, B or P and they share two or more N, O or C neighbours. A bond is listed as broken or made only if their distance also changes by over 0.5 Å, and a metal's contacts with metals, Si or Ge aren't listed.", "this_charge's_mean_energy_over_the_stablest_at_mid-gap_eV": {"r²SCAN": 0.0, "HSE06": 0.0}, "methods_spread_percent_of_r²SCAN's": 23, "methods_agree_on_the_cells'_order": false, "by_cell": {"cell 1": {"search": "100 pulls and 5 bands met 93 sites and 6 converged saddles, in 5,245 force calls, of which the last 3,910 gained little or nothing.", "r²SCAN": {"lowest_site": {"film's_bonds_changed": {"broken": {"Se–Se": 1}}, "neighbours_Å": "Se 2.44, Se 2.46, Se 2.63, Se 2.70", "guest's_Bader_charge_e": 1.11, "cell's_moment_μB": 5.0, "guest's_Hirshfeld_moment_μB": 4.46, "film's_strain_energy_eV": 2.11, "atoms_within_3.6_Å_of_the_guest_xyz": "Se -2.10 -1.24 -0.03; Se 0.36 1.42 -1.97; Se 0.25 1.79 1.92; Se 2.39 -1.06 0.64; Ge 1.94 0.27 2.62; Ge 0.78 -0.35 -3.38"}, "highest_top": {"distance_from_the_lowest_site_Å": 5.3, "film's_bonds_changed_since_then": {"made": {"Ge–Se": 1, "Se–Se": 1}}, "neighbours_Å": "Se 2.53, Se 2.64, Se 2.66, Se 2.88, Ge 2.92, Ge 3.06", "guest's_Bader_charge_e": 1.15, "cell's_moment_μB": 5.0, "guest's_Hirshfeld_moment_μB": 4.53, "film's_strain_energy_eV": 2.39, "atoms_within_3.6_Å_of_the_guest_xyz": "Se -0.20 -1.84 1.73; Se 2.27 1.10 -0.79; Se -1.37 1.95 -1.18; Se -1.83 -1.73 -1.39; Ge -2.56 -1.00 0.99; Ge 0.67 1.65 -2.48; Ge -2.79 0.22 -2.21"}, "hops": [{"top_eV": 0.92, "top_is": "the highest point of a pull or a band, as no saddle converged", "neighbours_at_the_top_Å": "Se 2.53, Se 2.67, Se 2.70, Se 2.70, Se 3.06", "next_site_eV": 0.52, "neighbours_there_Å": "Se 2.55, Se 2.68, Se 2.69, Se 2.76, Se 3.03, Se 3.03", "guest_moves_Å": 3.9, "film's_largest_move_Å": 1.5, "lesser_sites_passed": 2}, {"neighbours_at_the_top_Å": "Se 2.53, Se 2.64, Se 2.66, Se 2.88, Ge 2.92, Ge 3.06", "next_site_eV": 0.64, "neighbours_there_Å": "Se 2.47, Se 2.54, Se 2.57, Se 2.58, Ge 3.15", "guest_moves_Å": 5.4, "film's_largest_move_Å": 1.9, "lesser_sites_passed": 1}, {"top_eV": 0.87, "neighbours_at_the_top_Å": "Se 2.46, Se 2.54, Se 2.58, Se 2.66, Ge 3.10, Se 3.11", "next_site_eV": 0.45, "neighbours_there_Å": "Se 2.51, Se 2.58, Se 2.62, Se 2.67, Se 2.78", "guest_moves_Å": 3.0, "film's_largest_move_Å": 1.9, "lesser_sites_passed": 1}], "film's_bonds_changed_at_the_end": {"made": {"Ge–Se": 1, "Se–Se": 1}}, "lasting_change_in_the_film_eV": 1.04}}, "cell 2": {"search": "5 paths that a learned potential proposed, 140 pulls (6 of them drawing together atoms of the film that had lost a bond) and 20 bands met 106 sites and 14 converged saddles, in 7,968 force calls, of which the last 3,773 gained little or nothing.", "r²SCAN": {"lowest_site": {"film's_bonds_changed": {"broken": {"Ge–Se": 1}}, "neighbours_Å": "Se 2.47, Se 2.60, Se 2.60, Se 2.62, Se 3.16", "guest's_Bader_charge_e": 1.13, "cell's_moment_μB": 5.0, "guest's_Hirshfeld_moment_μB": 4.48, "highest_filled_level": {"share_on_the_guest": 0.19}, "film's_strain_energy_eV": 2.3}, "highest_top": {"distance_from_the_lowest_site_Å": 1.0, "film's_bonds_changed_since_then": {"broken": {"Ge–Se": 1}, "made": {"Ge–Se": 1}}, "neighbours_Å": "Se 2.48, Se 2.57, Se 2.60, Se 3.09, Ge 3.13", "guest's_Bader_charge_e": 1.13, "cell's_moment_μB": 5.0, "guest's_Hirshfeld_moment_μB": 4.53, "film's_strain_energy_eV": 2.88, "atoms_within_3.6_Å_of_the_guest_xyz": "Se -1.62 -1.66 -0.87; Se 1.07 1.07 -2.08; Se 1.10 0.92 2.17; Se -2.47 0.09 1.85; Ge 1.93 -1.25 2.13; Se 2.85 -1.62 -0.03"}, "hops": [{"top_eV": 1.35, "neighbours_at_the_top_Å": "Se 2.48, Se 2.57, Se 2.60, Se 3.09, Ge 3.13", "next_site_eV": 0.02, "neighbours_there_Å": "Se 2.52, Se 2.60, Se 2.63, Se 2.66, Se 3.03", "guest_moves_Å": 2.5, "film's_largest_move_Å": 2.2, "lesser_sites_passed": 3}, {"top_eV": 1.01, "neighbours_at_the_top_Å": "Se 2.53, Ge 2.59, Se 2.61, Se 2.76, Se 2.85", "next_site_eV": 0.53, "neighbours_there_Å": "Se 2.53, Ge 2.60, Se 2.70, Se 2.73, Se 2.77", "guest_moves_Å": 4.0, "film's_largest_move_Å": 1.9, "lesser_sites_passed": 6}, {"top_eV": 0.67, "neighbours_at_the_top_Å": "Se 2.47, Ge 2.63, Se 2.65, Se 2.72", "next_site_eV": 0.22, "neighbours_there_Å": "Se 2.47, Se 2.65, Se 2.66, Se 2.74", "guest_moves_Å": 2.8, "film's_largest_move_Å": 1.2}, {"top_eV": 0.68, "neighbours_at_the_top_Å": "Se 2.45, Se 2.54, Se 2.87, Se 3.16", "next_site_eV": 0.28, "neighbours_there_Å": "Se 2.48, Se 2.55, Se 2.60, Se 2.80, Ge 3.05", "guest_moves_Å": 3.9, "film's_largest_move_Å": 1.0, "lesser_sites_passed": 1}, {"top_eV": 1.01, "neighbours_at_the_top_Å": "Ge 2.50, Se 2.53, Se 2.60, Se 2.62, Se 3.10, Ge 3.19", "next_site_eV": 0.39, "neighbours_there_Å": "Ge 2.59, Se 2.60, Se 2.61, Se 2.66, Se 2.72, Se 2.75", "guest_moves_Å": 6.1, "film's_largest_move_Å": 0.6, "lesser_sites_passed": 3}], "film's_bonds_changed_at_the_end": {"broken": {"Se–Se": 1}, "made": {"Ge–Se": 2}}, "lasting_change_in_the_film_eV": -1.37}}, "cell 3": {"search": "8 paths that a learned potential proposed, 122 pulls and 10 bands met 130 sites and 33 converged saddles, in 9,956 force calls, of which the last 4,080 gained little or nothing.", "r²SCAN": {"lowest_site": {"film's_bonds_changed": {"broken": {"Se–Se": 1}}, "neighbours_Å": "Se 2.52, Se 2.52, Se 2.54, Se 2.77", "guest's_Bader_charge_e": 1.13, "cell's_moment_μB": 5.0, "guest's_Hirshfeld_moment_μB": 4.48, "highest_filled_level": {"share_on_the_guest": 0.21}, "film's_strain_energy_eV": 1.85, "atoms_within_3.6_Å_of_the_guest_xyz": "Se 1.96 1.47 -0.59; Se -0.95 -0.02 2.33; Se -2.01 -0.68 -1.39; Se 1.44 -2.26 -0.72; Ge -0.75 -2.55 -1.71; Ge -1.55 2.16 2.01; Se -1.47 2.99 -0.25; Ge 3.22 0.69 1.14"}, "highest_top": {"distance_from_the_lowest_site_Å": 4.0, "film's_bonds_changed_since_then": {"broken": {"Ge–Se": 2}, "made": {"Ge–Se": 1, "Se–Se": 1}}, "neighbours_Å": "Se 2.40, Se 2.50, Se 2.58, Se 2.61, Ge 2.94", "guest's_Bader_charge_e": 1.08, "cell's_moment_μB": 5.0, "guest's_Hirshfeld_moment_μB": 4.37, "film's_strain_energy_eV": 2.34, "atoms_within_3.6_Å_of_the_guest_xyz": "Se 1.78 -1.56 0.42; Se 0.25 2.20 1.16; Se -2.37 -0.22 1.02; Se 1.65 -0.80 -1.86; Ge -0.87 0.87 2.67"}, "hops": [{"top_eV": 1.74, "neighbours_at_the_top_Å": "Se 2.48, Se 2.49, Se 2.56, Se 2.57, Ge 2.96", "next_site_eV": 0.7, "neighbours_there_Å": "Se 2.49, Se 2.50, Se 2.56, Se 2.63, Ge 3.02", "guest_moves_Å": 3.0, "film's_largest_move_Å": 1.8, "lesser_sites_passed": 2}, {"top_eV": 1.99, "neighbours_at_the_top_Å": "Se 2.43, Se 2.48, Se 2.66, Se 2.69, Ge 2.76", "next_site_eV": 0.77, "neighbours_there_Å": "Se 2.47, Se 2.55, Se 2.56, Se 2.71, Ge 2.97, Ge 3.06", "guest_moves_Å": 1.7, "film's_largest_move_Å": 2.5, "lesser_sites_passed": 1}, {"top_eV": 1.78, "neighbours_at_the_top_Å": "Se 2.45, Ge 2.57, Se 2.64, Se 2.84", "next_site_eV": 0.99, "neighbours_there_Å": "Se 2.49, Se 2.53, Se 2.66, Se 2.73, Ge 2.93, Se 2.99", "guest_moves_Å": 2.6, "film's_largest_move_Å": 3.3, "lesser_sites_passed": 4}, {"top_eV": 2.14, "neighbours_at_the_top_Å": "Se 2.40, Se 2.50, Se 2.58, Se 2.61, Ge 2.94", "next_site_eV": 0.47, "neighbours_there_Å": "Se 2.49, Se 2.51, Se 2.63, Se 2.64, Se 3.14", "guest_moves_Å": 8.2, "film's_largest_move_Å": 2.4, "lesser_sites_passed": 11}, {"top_eV": 1.77, "neighbours_at_the_top_Å": "Se 2.54, Se 2.61, Se 2.75, Se 2.76, Ge 3.14", "next_site_eV": 0.97, "neighbours_there_Å": "Se 2.46, Se 2.55, Se 2.65, Se 2.70", "guest_moves_Å": 6.9, "film's_largest_move_Å": 1.7, "lesser_sites_passed": 8}, {"top_eV": 1.95, "neighbours_at_the_top_Å": "Se 2.46, Se 2.47, Se 2.59, Ge 2.77, Se 3.02", "next_site_eV": 1.32, "neighbours_there_Å": "Se 2.48, Se 2.58, Se 2.61, Se 2.65", "guest_moves_Å": 4.6, "film's_largest_move_Å": 1.3, "lesser_sites_passed": 4}], "film's_bonds_changed_at_the_end": {"broken": {"Ge–Se": 2}, "made": {"Ge–Se": 1, "Se–Se": 1}}, "lasting_change_in_the_film_eV": 0.1}}}, "doubts": ["Some of these results are doubtful; see the notes after them."], "notes_on_the_results": {"doubts": ["At the lowest site in cell 1, the guest binds to or undoes a flaw of the cell's own (Ge with 2 bonds, Se with 3 bonds), which may hold some of the charge, and may be rarer in a real film.", "In cell 1 the guest leaves the film damaged, so a lower way probably exists, which may be a collective one.", "At the lowest site in cell 3, the guest binds to or undoes a flaw of the cell's own (Se with 1 bonds), which may hold some of the charge, and may be rarer in a real film."]}, "run_times": ["further relaxations at one charge, in r²SCAN at the searches' cutoff, in our DFT code, 3 runs (103 atoms): 237 to 331 s each on one H100.", "a stretch of the search for hops, in r²SCAN at the searches' cutoff, in our DFT code, 5 runs (103 atoms): 877 to 1,308 s each on one H100.", "bands that could complete a lower chain, in r²SCAN at the searches' cutoff, in our DFT code, 3 runs (103 atoms): 26 to 134 s each on one H100.", "single points in r²SCAN, with the search for lower states, in our DFT code, 11 runs (102 to 103 atoms): 375 to 3,198 s each on 8 vCPUs (AMD EPYC 9755).", "single points in r²SCAN, then r²SCAN+rVV10, then PBEsol, with the search for lower states, in our DFT code, 7 runs (103 atoms): 720 to 1,397 s each on 8 vCPUs (AMD EPYC 9755).", "single points in HSE06, then DD-PBE0, with the search for lower states, in our DFT code, 7 runs (103 atoms): 51 to 73 s each on one H100.", "relaxations of the film with the guest taken out, in r²SCAN at the searches' cutoff, in our DFT code, 3 runs (102 atoms): 603 to 786 s each on 4 vCPUs (AMD EPYC 9755).", "searches for saddles and their ends with a learned potential, and not DFT, 4 runs (103 atoms): 205 to 489 s each on one shared H100.", "saddles from proposed paths, in r²SCAN at the searches' cutoff, in our DFT code, 2 runs (103 atoms): 316 to 574 s each on one H100."]}